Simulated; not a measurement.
{"formula": "Ca3La3Sn4", "space_group": "Amm2", "property": "orbital make-up of the electronic states", "method": {"name": "r²SCAN, with Löwdin's projections of the states", "program": "our DFT code", "known_error": "In our tests on 61 crystals, our DFT code and VASP agreed within 0.05 eV on a centre and 1 point on a share nine times in ten, but another choice of orbitals often changes a share by 10 to 60% of itself, and typically moves a centre by 0.1 eV, or by 0.3 for an early metal's d and 0.7 for a metal's p."}, "notes": ["Our DFT code projects the states on free atoms' orbitals, made orthogonal by Löwdin's method, and our own script averages over energy, so counts and shares are approximate.", "A shell's centre is the mean energy of the middle 80% of its filled states, over all its element's atoms, and its marks are the means around their 10% and 90% points. Its count includes its share of the bonds, so a formally empty shell has one too.", "Energies are from the Fermi level, and states are counted down to −12 eV, or −17 for La 5d, Sn 5s and Sn 5p. A shell may have gaps between its marks, so its centre is a mean and needn't be a level. Weight in a distant band can pull a mark far out, and the centre too.", "Densities of states are of both spins, and are converged to about 5%, except beside narrow peaks and in dips. Those at the Fermi level are averaged over about 0.1 eV, so beside a steep edge they take in its tail.", "The rest of the states lies in shells that aren't named, such as most elements' outer s, or in no orbital, as between the atoms. Most metals' empty p shells aren't projected on, so their neighbours' counts and shares take in part of that weight.", "The empty d shell of Ca is projected on for the shares, and not for the counts.", "The d shells of Ca and La are wide enough to take in part of the neighbours' states, so their weight in the filled states and at the Fermi level can be too high.", "The f shell of La is empty in the free atom, so its count is mixed in from other states, and its weight in the filled states and at the Fermi level depends much on the projection.", "These states are calculated without spin–orbit coupling, which would split Sn 5p."], "caution": "The crystal's structure or ground state is in some doubt; see the notes after the results.", "values": {"filled_shells": {"La 5d": {"electrons_per_atom": 2.2, "centre_eV": -1.46, "lower_mark_eV": -5.3, "upper_mark_eV": -0.2}, "La 4f": {"electrons_per_atom": 0.1, "centre_eV": -1.06, "lower_mark_eV": -3.5, "upper_mark_eV": -0.2}, "Sn 5s": {"electrons_per_atom": 1.5, "centre_eV": -7.09, "lower_mark_eV": -8.2, "upper_mark_eV": -5.1}, "Sn 5p": {"electrons_per_atom": 3.3, "centre_eV": -1.73, "lower_mark_eV": -3.5, "upper_mark_eV": -0.7}}, "states_at_the_fermi_level_per_eV_per_atom": 0.38, "mean_states_per_eV_per_atom_in_ranges_from_the_fermi_level": {"−1.5 to 0 eV": 0.79, "−0.3 to 0 eV": 0.57, "0 to 0.3 eV": 0.35, "0 to 1.5 eV": 0.77}, "shares_at_the_fermi_level_percent": {"La 5d": 49, "Ca 3d": 18, "Sn 5p": 13, "La 4f": 3, "the rest": 17}, "states_at_the_fermi_level_per_eV_per_atom_of_its_element": {"Ca 3d": 0.23, "La 5d": 0.62, "La 4f": 0.043, "Sn 5s": 0.005, "Sn 5p": 0.12}}, "structure": {"cell": {"a": 4.762, "b": 11.691, "c": 11.681}, "sites": [["Ca", "2a", 0, 0, 0], ["Ca", "4e", 0.5, 0.249, 0.0766], ["La", "2a", 0, 0, 0.6566], ["La", "4d", 0, 0.174, 0.3268], ["Sn", "2b", 0.5, 0, 0.203], ["Sn", "2b", 0.5, 0, 0.4514], ["Sn", "4e", 0.5, 0.1247, 0.8266]], "relaxed_in": "r²SCAN", "starting_structure": "a calculated one from the Alexandria database"}, "ground_state": {"method": "r²SCAN", "program": "our DFT code", "energy_above_hull_meV_per_atom": 32, "magnetic_order": "ferromagnetic", "kind_of_order_is_decided_in_this_method": false}, "notes_on_the_results": {"notes": ["Within 1.5 eV of the Fermi level the density of states, per eV and atom and averaged over about 0.1 eV, is highest (1.26) at +1.30 eV. Within 1.5 eV of the Fermi level it is lowest (0.35) at +0.30 eV.", "The remaining notes are on the crystal's structure and ground state.", "The magnetic order is undecided, since no order with opposed spins was tried. DFT often gives a metal weak moments that the real one lacks, so this one's may not be real."]}, "run_times": {"this_property": ["Our DFT code, r²SCAN single point with density of states, 4 runs (10 atoms, 896-point k-mesh for the density of states, spin-polarised): from 3.0 min (200 k-points) to 4.6 min (539 k-points) on 16 vCPUs (AMD EPYC), summing to 15 min.", "Of these, the runs added for the analysis of the shells (methods run: r²SCAN) used 2.0 vCPU-hours.", "Of these, the runs added for the analysis of the Fermi level (methods run: r²SCAN) used 2.0 vCPU-hours.", "A calculation may also rest on runs that weren't added for it."]}}